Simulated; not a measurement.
{"formula": "Bi3O2F5", "space_group": "Pnma", "property": "band gap", "method": {"name": "HSE06, without phonons or spin–orbit coupling, but for the values that name the coupling", "program": "dft", "known_error": "In our tests on 56 compounds of Tl, Pb or Bi, HSE06 without spin–orbit coupling missed the measured gap by 0.5 eV on average, and was usually too wide."}, "notes": ["HSE06's band edges were sought on its k-mesh, at points where the ground state's bands lie at or near their edges, and where its own levels pointed to a narrower gap. So a place that symmetry doesn't fix is usually taken from those bands, and is only rough.", "The change that spin–orbit coupling makes to the gap is from HSE06 made self-consistent with it.", "HSE06's band edges weren't searched for again with the coupling, so its gap with that may really be narrower.", "In our tests on 16 gaps under 4 eV, HSE06 with the coupling was 0.2 eV narrower than measured on average, and it can be 1 eV narrower in an ionic crystal.", "Coordinates of k are in the reciprocal axes of the conventional cell."], "caution": "The crystal's structure or ground state is in some doubt; see the notes after the results.", "structure": {"cell": {"a": 5.547, "b": 17.622, "c": 6.014}, "sites": [["Bi", "4c", 0.2422, 0.25, 0.0405], ["Bi", "8d", 0.1965, 0.5989, 0.964], ["O", "8d", 0.0171, 0.1706, 0.2641], ["F", "4c", 0.323, 0.25, 0.5875], ["F", "8d", 0.0752, 0.02, 0.2132], ["F", "8d", 0.1566, 0.1268, 0.8487]], "relaxed_in": "r²SCAN", "starting_structure": "a calculated one from the Materials Project"}, "values": {"band_gap_eV": 4.63, "gap_type": "indirect", "valence_top_at": "near k = (0.39, 0, 0)", "conduction_bottom_at": "Γ", "least_direct_gap_eV": 4.72, "least_direct_gap_at": "Γ", "band_gap_with_spin_orbit_eV": 4.21, "least_direct_gap_with_spin_orbit_eV": 4.29}, "ground_state": {"method": "r²SCAN", "program": "dft", "energy_above_hull_meV_per_atom": 16, "band_gap_eV": 3.86, "band_gap_with_spin_orbit_eV": 3.45, "magnetic_order": "none"}, "notes_on_the_results": {"notes": ["The remaining notes are on the crystal's structure and ground state.", "Learned potentials relaxed some other structures of this formula and put them higher, and DFT didn't calculate them, so one may still be lower.", "The ground state's band edges weren't searched for again with spin–orbit coupling, so its gap with that may be too wide."]}, "run_times": {"this_property": ["HSE06 single point with band energies, 2 runs (40 atoms): 29 s (9 k-points, bands at 2 k-points) and 44 s (12 k-points, bands at 7 k-points) on 16 vCPUs (AMD EPYC).", "HSE06+SOC single point with band energies (40 atoms, 9 k-points, bands at 2 k-points): 2.0 min on 32 vCPUs (AMD EPYC).", "Together these used 85 vCPU-minutes."]}}